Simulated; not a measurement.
{"material": "Nb₃Ir on 3C-SiC(001)", "family": "contacts to silicon carbide", "design": {"semiconductor": "3C-SiC", "face": "(001)", "contact": "Nb3Ir"}, "name": "Nb₃Ir on 3C-SiC(001)", "semiconductor": "3C-SiC", "semiconductor_face": "(001)", "contact": "Nb3Ir", "contact_structure": "relaxed from COD 4124664", "contact_space_group": "Pm-3n", "spin": "none, so any magnetic order is left out", "terminating_element": null, "segregated_element": null, "method": "Periodic cells of alternating semiconductor and contact, each with two interfaces and its own orientation of the contact, which takes the strain. The learned potential PET-MAD chose each cell's endings and arrangement. Our DFT code then relaxed all but the semiconductor's middle in r²SCAN (PAW, 480 eV). A barrier joins r²SCAN's Fermi level to the bulk's HSE06 band edges through the electrostatic potential in that middle, with spin–orbit coupling in the valence edge. It and the interface energy are means of the cell's two interfaces. The interface energy is against the bulk semiconductor and the strained contact, whose strain energy is the learned potential's, at the chemical potentials given, which are in the middle of any range that is left free, and against the pure element for any added atoms. That with no reservoir has each cell at the potentials that favour it least, of those that the two crystals allow. A relaxation has settled once its forces are under 0.12 eV/Å and the next step promises under 0.03 eV, or once they are under 0.35 eV/Å and two steps have gained under 0.03 eV.", "check_against_measurements": {"summary": "This method failed its comparison with measurements on such contacts. Against 8 published barriers of cleanly laid or reacted contacts on bare 6H-SiC, it was 0.39 eV off (root mean square), and 0.18 eV too high on average. Seven more, on oxygen-covered 3C-SiC, were 0.71 eV too low. Over all 15, the difference between two contacts was 0.51 eV off, which is worse than the 0.41 eV of predicting none, and had the right sign in only 12 of 23 pairs that differ by 0.2 eV or more. Most compounds, and interface energies, are unchecked. The calculated gaps are 0.11 to 0.14 eV under the measured ones in Hara's thesis (Kyoto University). So these values are this method's, and aren't known to be a real contact's.", "properties": {}}, "notes": ["with one cell, the barrier is that of the arrangement found, and another search could give a different one", "every interface is clean and at 0 K; the search lets the outer 3 to 4 Å of each crystal mix, which for a reactive metal can take up most or all of the contact, as that may be only 11 Å thick", "the search is short and can miss the lowest arrangement, and the barriers have no image lowering or band bending", "the k-mesh is shifted to leave out the zone's centre, so states at a band's very edge aren't sampled; a negative barrier means that the Fermi level lies in the band, and its size is rough", "VASP supplied the band edges' small steps from the k-mesh to the true extrema, and the spin–orbit shift"], "electron_barrier_eV": 0.72, "hole_barrier_eV": 1.5, "hse06_band_gap_eV": 2.22, "interface_energy_J_per_m2": 2.21, "interface_energy_with_no_reservoir_J_per_m2": 2.5, "values_are": "means over the cells", "cells_without_a_result": 0, "barrier_standard_error_eV": 0.27, "barrier_standard_error_is": "from the 0.27 eV by which such a contact's cells usually scatter", "chemical_potentials_against_the_elements_eV": {"Si": -0.36, "C": -0.36, "Nb": -0.33, "Ir": -0.98}, "cells": [{"contact_face": "(100)", "contact_strains_percent": [-5.5, -5.5], "area_angstrom2": 47.4, "formula": "C55Ir10Nb32Si58", "electron_barrier_eV": 0.72, "hole_barrier_eV": 1.5, "interface_energy_J_per_m2": 2.21, "rough_electron_barriers_at_the_semiconductors_upper_and_lower_faces_from_the_field_in_its_middle_eV": [0.77, 0.67], "k_mesh": [4, 4, 1], "largest_force_eV_per_angstrom": 0.085, "relaxation_settled": true, "thickest_mixed_layer_angstrom": 0.0, "contact_atoms": 42, "contact_atoms_over_3.6_angstrom_from_the_semiconductors": 26, "structure_from_the_learned_potential": {"lattice_angstrom": [[3.079, 6.157, 0.0], [-6.157, 3.079, 0.0], [1.886, -1.406, 39.34]], "species": ["Nb", "Nb", "Nb", "Ir", "Nb", "Nb", "Nb", "Ir", "Nb", "Nb", "Si", "Si", "Si", "Si", "C", "C", "C", "C", "C", "Si", "Si", "Si", "Si", "Si", "C", "C", "C", "C", "C", "Si", "Si", "Si", "Si", "Si", "C", "C", "C", "C", "C", "Si", "Si", "Si", "Si", "Si", "C", "C", "C", "C", "C", "Si", "Si", "Si", "Si", "Si", "C", "C", "C", "C", "C", "Si", "Si", "Si", "Si", "Si", "C", "C", "C", "C", "C", "Si", "Si", "Si", "Si", "Si", "C", "C", "C", "C", "C", "Si", "Si", "Si", "Si", "Si", "C", "C", "C", "C", "C", "Si", "Si", "Si", "Si", "Si", "C", "C", "C", "C", "C", "Si", "Si", "Si", "Si", "Si", "C", "C", "C", "C", "C", "Si", "Si", "Si", "Si", "Si", "C", "C", "C", "C", "C", "Si", "Si", "Si", "Si", "Nb", "Nb", "Ir", "Ir", "Nb", "Nb", "Nb", "Nb", "Nb", "Nb", "Ir", "Ir", "Nb", "Nb", "Nb", "Nb", "Nb", "Nb", "Nb", "Nb", "Nb", "Nb", "Ir", "Ir", "Nb", "Nb", "Ir", "Ir", "Nb", "Nb", "Nb", "Nb"], "cartesian_positions_angstrom": [[-1.894, 1.419, -16.201], [-3.385, 6.006, -16.149], [-3.104, 8.731, -15.09], [0.542, 2.223, -14.928], [-3.831, 3.299, -14.889], [0.828, 4.89, -14.839], [-1.529, 4.044, -14.763], [-1.166, 6.76, -14.764], [-1.658, 1.421, -13.433], [-3.199, 6.2, -13.021], [0.197, 3.133, -12.597], [-5.743, 3.008, -12.545], [-0.419, 6.074, -12.534], [-3.265, 3.222, -12.403], [-0.03, 1.532, -11.507], [0.032, 7.686, -11.458], [-3.04, 7.678, -11.442], [-0.036, 4.612, -11.404], [-3.083, 4.711, -11.368], [1.557, 4.636, -10.393], [-4.629, 4.653, -10.359], [-1.537, 7.682, -10.357], [-1.531, 1.526, -10.338], [-1.566, 4.62, -10.325], [-4.62, 3.088, -9.274], [1.522, 3.105, -9.271], [1.548, 6.156, -9.265], [-1.544, 3.066, -9.257], [-1.526, 6.162, -9.246], [-3.083, 6.166, -8.176], [-3.085, 3.079, -8.172], [-3.073, 9.236, -8.172], [-0.003, 3.086, -8.168], [0.007, 6.159, -8.164], [-3.081, 4.623, -7.087], [0.003, 1.542, -7.083], [-3.081, 7.7, -7.08], [-3.078, 1.542, -7.078], [-0.001, 4.622, -7.077], [-1.537, 1.543, -5.99], [-1.542, 4.622, -5.991], [-4.617, 4.62, -5.991], [1.539, 4.62, -5.988], [-1.54, 7.698, -5.99], [-4.618, 3.08, -4.901], [1.539, 3.08, -4.9], [1.539, 6.16, -4.901], [-1.54, 3.082, -4.901], [-1.54, 6.16, -4.9], [0.0, 6.157, -3.81], [-3.079, 3.079, -3.81], [-3.079, 6.157, -3.81], [0.0, 0.0, -3.81], [0.0, 3.079, -3.81], [-3.079, 1.539, -2.721], [-3.079, 4.618, -2.721], [-3.079, 7.696, -2.721], [0.0, 1.539, -2.721], [0.0, 4.618, -2.721], [1.539, 4.618, -1.633], [-1.539, 1.539, -1.633], [-1.539, 4.618, -1.633], [-1.539, 7.696, -1.633], [-4.618, 4.618, -1.633], [1.539, 6.157, -0.544], [-1.539, 3.079, -0.544], [-1.539, 6.157, -0.544], [-4.618, 3.079, -0.544], [1.539, 3.079, -0.544], [-3.079, 6.157, 0.544], [0.0, 0.0, 0.544], [0.0, 3.079, 0.544], [0.0, 6.157, 0.544], [-3.079, 3.079, 0.544], [-3.079, 7.696, 1.633], [0.0, 1.539, 1.633], [0.0, 4.618, 1.633], [-3.079, 1.539, 1.633], [-3.079, 4.618, 1.633], [-1.539, 4.618, 2.721], [-1.539, 7.696, 2.721], [-4.618, 4.618, 2.721], [1.539, 4.618, 2.721], [-1.539, 1.539, 2.721], [-1.539, 6.157, 3.81], [-4.618, 3.079, 3.81], [1.539, 3.079, 3.81], [1.539, 6.157, 3.81], [-1.539, 3.079, 3.81], [-0.0, 3.079, 4.9], [0.0, 6.155, 4.9], [-3.078, 3.078, 4.899], [-3.077, 6.154, 4.9], [0.0, -0.001, 4.9], [-0.002, 1.54, 5.988], [-3.076, 7.692, 5.988], [0.0, 7.695, 5.988], [-0.001, 4.618, 5.992], [-3.077, 4.614, 5.992], [1.542, 4.608, 7.079], [-4.619, 4.619, 7.079], [-1.536, 7.693, 7.079], [-1.542, 1.534, 7.08], [-1.538, 4.614, 7.088], [1.546, 6.147, 8.165], [-4.623, 3.08, 8.165], [1.539, 3.073, 8.176], [-1.538, 3.066, 8.175], [-1.539, 6.161, 8.176], [3.08, 6.151, 9.247], [-3.086, 3.11, 9.264], [0.01, 6.114, 9.264], [-0.004, 3.062, 9.278], [-3.074, 6.163, 9.277], [-0.0, 7.69, 10.265], [-3.025, 4.646, 10.332], [-0.053, 4.579, 10.333], [-3.117, 7.727, 10.392], [0.039, 1.497, 10.394], [-1.5, 7.328, 11.343], [-1.581, 1.893, 11.345], [-4.411, 4.878, 11.533], [1.331, 4.345, 11.537], [-1.537, 4.612, 11.989], [3.081, 6.152, 12.31], [-3.848, 3.848, 13.728], [0.77, 5.38, 13.732], [0.362, 2.718, 13.826], [-3.435, 6.51, 13.826], [-1.165, 7.276, 13.87], [-1.906, 1.95, 13.872], [-1.539, 4.614, 15.058], [3.079, 6.148, 15.113], [-0.772, 2.309, 16.464], [-2.302, 6.916, 16.459], [1.147, 4.245, 16.388], [-3.466, 2.706, 16.484], [0.392, 6.522, 16.487], [-4.226, 4.982, 16.383], [-1.536, 4.609, 17.788], [3.082, 6.153, 17.774], [-3.455, 6.541, 19.107], [-1.904, 1.921, 19.137], [0.384, 2.685, 19.132], [-1.16, 7.305, 19.126], [0.779, 5.382, 19.132], [-3.852, 3.849, 19.124], [-1.529, 4.609, 20.448], [3.08, 6.157, 20.479], [-0.764, 2.32, 21.829], [-2.316, 6.906, 21.743], [1.16, 4.245, 21.88], [-3.458, 2.71, 21.759], [0.403, 6.52, 21.792], [-4.222, 4.994, 21.855]]}, "structure_relaxed_in_r2scan": {"lattice_angstrom": [[3.079, 6.157, 0.0], [-6.157, 3.079, 0.0], [1.801, -1.403, 39.275]], "species": ["Nb", "Nb", "Nb", "Ir", "Nb", "Nb", "Nb", "Ir", "Nb", "Nb", "Si", "Si", "Si", "Si", "C", "C", "C", "C", "C", "Si", "Si", "Si", "Si", "Si", "C", "C", "C", "C", "C", "Si", "Si", "Si", "Si", "Si", "C", "C", "C", "C", "C", "Si", "Si", "Si", "Si", "Si", "C", "C", "C", "C", "C", "Si", "Si", "Si", "Si", "Si", "C", "C", "C", "C", "C", "Si", "Si", "Si", "Si", "Si", "C", "C", "C", "C", "C", "Si", "Si", "Si", "Si", "Si", "C", "C", "C", "C", "C", "Si", "Si", "Si", "Si", "Si", "C", "C", "C", "C", "C", "Si", "Si", "Si", "Si", "Si", "C", "C", "C", "C", "C", "Si", "Si", "Si", "Si", "Si", "C", "C", "C", "C", "C", "Si", "Si", "Si", "Si", "Si", "C", "C", "C", "C", "C", "Si", "Si", "Si", "Si", "Nb", "Nb", "Ir", "Ir", "Nb", "Nb", "Nb", "Nb", "Nb", "Nb", "Ir", "Ir", "Nb", "Nb", "Nb", "Nb", "Nb", "Nb", "Nb", "Nb", "Nb", "Nb", "Ir", "Ir", "Nb", "Nb", "Ir", "Ir", "Nb", "Nb", "Nb", "Nb"], "cartesian_positions_angstrom": [[-1.814, 1.419, -16.158], [-3.306, 6.008, -16.105], [-2.985, 8.692, -15.083], [0.587, 2.187, -14.998], [-3.741, 3.343, -14.932], [0.938, 4.888, -14.76], [-1.462, 4.069, -14.651], [-1.071, 6.807, -14.733], [-1.595, 1.462, -13.39], [-3.194, 6.188, -13.101], [0.317, 3.158, -12.578], [-5.802, 2.974, -12.498], [-0.32, 6.066, -12.505], [-3.302, 3.206, -12.4], [-0.031, 1.538, -11.514], [0.029, 7.676, -11.467], [-3.056, 7.667, -11.423], [-0.04, 4.6, -11.379], [-3.091, 4.681, -11.373], [1.556, 4.634, -10.373], [-4.622, 4.647, -10.354], [-1.553, 7.672, -10.348], [-1.534, 1.532, -10.334], [-1.571, 4.61, -10.324], [-4.625, 3.08, -9.271], [1.518, 3.096, -9.264], [1.544, 6.16, -9.259], [-1.55, 3.065, -9.25], [-1.53, 6.155, -9.243], [-3.086, 6.161, -8.173], [-3.09, 3.075, -8.168], [-3.077, 9.234, -8.169], [-0.006, 3.084, -8.165], [0.003, 6.157, -8.162], [-3.082, 4.619, -7.084], [0.001, 1.54, -7.08], [-3.084, 7.696, -7.079], [-3.083, 1.539, -7.075], [-0.002, 4.619, -7.075], [-1.54, 1.54, -5.99], [-1.543, 4.62, -5.989], [-4.619, 4.618, -5.989], [1.537, 4.617, -5.987], [-1.543, 7.695, -5.988], [-4.619, 3.079, -4.9], [1.539, 3.078, -4.899], [1.538, 6.158, -4.9], [-1.54, 3.079, -4.901], [-1.541, 6.157, -4.899], [0.0, 6.157, -3.81], [-3.079, 3.079, -3.81], [-3.079, 6.157, -3.81], [0.0, 0.0, -3.81], [0.0, 3.079, -3.81], [-3.079, 1.539, -2.721], [-3.079, 4.618, -2.721], [-3.079, 7.696, -2.721], [0.0, 1.539, -2.721], [0.0, 4.618, -2.721], [1.539, 4.618, -1.633], [-1.539, 1.539, -1.633], [-1.539, 4.618, -1.633], [-1.539, 7.696, -1.633], [-4.618, 4.618, -1.633], [1.539, 6.157, -0.544], [-1.539, 3.079, -0.544], [-1.539, 6.157, -0.544], [-4.618, 3.079, -0.544], [1.539, 3.079, -0.544], [-3.079, 6.157, 0.544], [0.0, 0.0, 0.544], [0.0, 3.079, 0.544], [0.0, 6.157, 0.544], [-3.079, 3.079, 0.544], [-3.079, 7.696, 1.633], [0.0, 1.539, 1.633], [0.0, 4.618, 1.633], [-3.079, 1.539, 1.633], [-3.079, 4.618, 1.633], [-1.539, 4.618, 2.721], [-1.539, 7.696, 2.721], [-4.618, 4.618, 2.721], [1.539, 4.618, 2.721], [-1.539, 1.539, 2.721], [-1.539, 6.157, 3.81], [-4.618, 3.079, 3.81], [1.539, 3.079, 3.81], [1.539, 6.157, 3.81], [-1.539, 3.079, 3.81], [-0.001, 3.08, 4.9], [0.0, 6.157, 4.9], [-3.078, 3.078, 4.9], [-3.077, 6.155, 4.9], [0.0, -0.0, 4.901], [-0.003, 1.543, 5.988], [-3.076, 7.692, 5.987], [-0.0, 7.696, 5.989], [0.0, 4.62, 5.991], [-3.078, 4.614, 5.991], [1.544, 4.61, 7.077], [-4.622, 4.624, 7.077], [-1.537, 7.694, 7.08], [-1.542, 1.54, 7.08], [-1.539, 4.617, 7.085], [1.549, 6.15, 8.161], [-4.626, 3.084, 8.162], [1.54, 3.078, 8.176], [-1.54, 3.073, 8.173], [-1.538, 6.161, 8.173], [3.079, 6.156, 9.242], [-3.093, 3.11, 9.257], [0.016, 6.123, 9.257], [-0.007, 3.086, 9.275], [-3.071, 6.147, 9.275], [0.001, 7.695, 10.251], [-3.046, 4.637, 10.34], [-0.03, 4.597, 10.341], [-3.108, 7.73, 10.399], [0.03, 1.502, 10.401], [-1.482, 7.327, 11.326], [-1.596, 1.905, 11.329], [-4.434, 4.894, 11.494], [1.358, 4.337, 11.495], [-1.538, 4.616, 12.058], [3.08, 6.154, 12.287], [-3.835, 3.856, 13.72], [0.758, 5.376, 13.721], [0.361, 2.703, 13.799], [-3.434, 6.531, 13.804], [-1.165, 7.28, 13.835], [-1.906, 1.95, 13.84], [-1.537, 4.618, 15.074], [3.078, 6.157, 15.053], [-0.77, 2.322, 16.44], [-2.303, 6.918, 16.442], [1.156, 4.243, 16.363], [-3.469, 2.701, 16.437], [0.394, 6.531, 16.45], [-4.228, 4.99, 16.362], [-1.54, 4.62, 17.79], [3.077, 6.156, 17.734], [-3.461, 6.55, 19.069], [-1.903, 1.922, 19.099], [0.385, 2.688, 19.067], [-1.165, 7.311, 19.097], [0.77, 5.371, 19.105], [-3.846, 3.861, 19.089], [-1.527, 4.617, 20.436], [3.08, 6.162, 20.441], [-0.741, 2.327, 21.781], [-2.329, 6.913, 21.711], [1.159, 4.242, 21.876], [-3.454, 2.711, 21.703], [0.407, 6.532, 21.74], [-4.229, 5.004, 21.811]]}}], "notes_on_the_results": {"notes": ["the search could add or remove atoms at the chemical potentials given, as if from a reservoir, and the interface energy includes what that gained; had the two crystals been their only source, with pure elements left over, the same cells would give 2.50 J/m², or less if those elements reacted in turn"]}, "run_times": ["structure search with the learned potential PET-MAD (155 atoms): 836 s on 16 vCPUs (AMD EPYC).", "r²SCAN relaxation in our DFT code (155 atoms): 183 s on 16 vCPUs (AMD EPYC).", "r²SCAN single point in our DFT code (155 atoms): 373 s on 16 vCPUs (AMD EPYC)."]}